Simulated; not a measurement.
{"formula": "ZnAlSn", "space_group": "P4/nmm", "property": "Mössbauer parameters", "of": {"nucleus": "119Sn"}, "method": {"name": "r²SCAN", "program": "dft", "known_error": "In our tests its isomer shifts missed 27 measured ones by 0.12 mm/s on average, and its splittings were typically a quarter off, and too large for tin(II)."}, "notes": ["The parameters are for atoms at rest. Velocities are for the γ ray of 23.87 keV. The splitting has the sign of eQVzz, for the excited level's tabulated quadrupole moment Q of −132 mb (Stone, IAEA, INDC(NDS)-0833, 2021).", "The isomer shift is against CaSnO₃ or SnO₂, from the density at the nucleus by a straight line that is fitted to the measured shifts of 27 sites. How well it ranks similar crystals hasn't been tested.", "Spin–orbit coupling is left out, which can move the gradients at and beside Sn. In our tests it moved some heavy elements' by next to nothing, and Bi's in Bi₂Se₃ by over half.", "The remaining notes are on the crystal's structure and ground state.", "r²SCAN puts grey tin, the reference for Sn, about 0.1 eV per atom too far below white tin, the metal (against the real difference in Mehl et al., arXiv:2010.07168). So a metal's formation energy can be about 0.1 eV too high for each Sn atom, as our fit to measured intermetallics also finds, with a wide scatter. That changes its energy above the hull only where elemental Sn is a competing phase."], "values": {"sites": {"Sn": {"isomer_shift_mm_per_s": 2.67, "quadrupole_splitting_mm_per_s": 0.45, "Vzz_1e21_V_per_m2": -5.44, "asymmetry": 0, "Vzz_axis": "along c (towards a neighbouring Zn)"}}}, "structure": {"origin_choice": 2, "cell": {"a": 4.082, "c": 7.002}, "sites": [["Zn", "2c", 0.25, 0.25, 0.2465], ["Al", "2a", 0.75, 0.25, 0], ["Sn", "2c", 0.25, 0.25, 0.6443]], "relaxed_in": "r²SCAN", "starting_structure": "a calculated one from the Alexandria database"}, "ground_state": {"method": "r²SCAN", "program": "dft", "energy_above_hull_meV_per_atom": 139, "magnetic_order": "none"}, "notes_on_the_results": {"notes": ["By Löwdin's projections, Sn's valence shell holds 1.72 s and 2.71 p electrons, of which the p orbital along the axis of Vzz holds 0.93 electrons, and the two across it 0.89 each on average. These counts move charge from anions to cations, so they compare only between sites with like neighbours, and to about 0.03 electron. In our tests an imbalance of under 0.2 electron followed the gradient poorly. In a few test crystals an s electron was worth about +3.6 mm/s of shift, and a p electron −0.4."]}, "run_times": {"this_property": ["r²SCAN single point with electric field gradients (6 atoms, 3,136 k-points): 8 s on 16 vCPUs (Intel Xeon).", "r²SCAN single point with electric field gradients (6 atoms, 1,536 k-points): 15 s on 4 vCPUs (AMD EPYC).", "r²SCAN single point (6 atoms, 720 k-points): 12 s on 4 vCPUs (AMD EPYC).", "Together these used 3.9 vCPU-minutes."]}}